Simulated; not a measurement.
{"formula": "La2AuSn", "space_group": "Amm2", "property": "magnetic ground state among collinear orders", "method": {"name": "r²SCAN", "program": "dft", "known_error": "On metals with no moment on V to Ni or in an f shell in our tests, it told rightly whether a magnet has a net moment or is an antiferromagnet in 4 of 7, gave moments to 7 of 18 that have no magnetic order, and made weak magnets' moments several times too large. Its competing phases and elements may have used any of our builds. Put on one zero, their energies agreed within 0.13 meV per atom in nine of ten, but about one magnetic run in fifty ended in another state."}, "notes": ["The values leave out spin–orbit coupling."], "structure": {"cell": {"a": 4.622, "b": 4.479, "c": 11.757}, "sites": [["La", "2a", 0, 0, 0], ["La", "2b", 0.5, 0, 0.2756], ["Au", "2a", 0, 0, 0.7278], ["Sn", "2b", 0.5, 0, 0.5612]], "relaxed_in": "r²SCAN", "starting_structure": "a calculated one from the Open Quantum Materials Database"}, "values": {"magnetic_order": "none", "kind_of_order_is_decided_in_this_method": true, "net_moment_μB_per_formula_unit": 0.0}, "ground_state": {"method": "r²SCAN", "program": "dft", "energy_above_hull_meV_per_atom": 40}, "notes_on_the_results": {"notes": ["No lower state came from starting with parallel or opposed spins. The first, coarse run had moments, which died in the relaxation."]}}